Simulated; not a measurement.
{"formula": "Na2Cu2TeO6", "space_group": "C2/m", "property": "refractive index and optical absorption", "method": {"name": "r²SCAN by independent particles, moved to HSE06's gap, without excitons, local fields, phonons or spin–orbit coupling", "program": "dft", "known_error": "We have no test on magnets, and in our tests on 54 other crystals with direct gaps over 1.2 eV, it missed the refractive index measured below the gap by 3% on average."}, "notes": ["The onsets share the error of HSE06's gap. In our tests on nine magnetic oxides of copper, HSE06's gap was always wider than the measured one, by 1.4 eV on average.", "The remaining notes are on the crystal's structure and ground state.", "r²SCAN can choose the wrong magnetic order, or give one to a crystal that really has none."], "caution": "Some of these results are doubtful; see the notes after them.", "structure": {"cell": {"a": 5.77, "b": 8.647, "c": 5.942, "beta": 114.51}, "sites": [["Na", "4g", 0, 0.1851, 0], ["Cu", "4h", 0, 0.3355, 0.5], ["Te", "2c", 0, 0, 0.5], ["O", "4i", 0.2438, 0, 0.34], ["O", "8j", 0.1895, 0.164, 0.7156]], "relaxed_in": "r²SCAN", "starting_structure": "a measured one from the Crystallography Open Database"}, "values": {"refractive_index_at_long_wavelengths": 1.83, "electronic_permittivity": 3.37, "refractive_index_at_589_nm": 1.88, "refractive_index_at_589_nm_by_polarisation": {"along c": 1.72, "perpendicular to the bc plane": 1.85, "along b": 2.06}, "birefringence_at_long_wavelengths": 0.282, "birefringence_at_589_nm": 0.336, "abbe_number": 22, "onset_of_direct_absorption_at_1_per_μm_eV": 3.98, "onset_above_band_gap_eV": 0.05, "onset_of_direct_absorption_at_10_per_μm_eV": 3.99, "direct_absorption_at_589_nm_per_μm": 0, "efficiency_of_an_ideal_solar_cell_0.5_μm_thick_by_direct_absorption_percent": 0.0}, "ground_state": {"method": "r²SCAN", "program": "dft", "energy_above_hull_meV_per_atom": 0, "magnetic_order": "antiferromagnetic"}, "notes_on_the_results": {"notes": ["Every transition is moved up by 2.33 eV, which makes the least direct gap 3.98 eV, as in HSE06. The band gap in HSE06 is 3.93 eV, and without phonons nothing is absorbed between the two.", "The transition across r²SCAN's least direct gap is weak: its Kane energy 2|p|²/m is 0.03 eV, as a mean over polarisations. No transition at that point up to 3.0 eV higher has a mean Kane energy of 1 eV. But absorption is strong just above that gap, so the transition across the least direct gap doesn't describe the edge.", "Some polarisation reaches 1 per μm at 3.98 eV, and at 4.08 eV all of them do, a spread of 0.10 eV. The first polarisation lies at 30° from b and the last nearly perpendicular to the ab plane, 89° apart.", "Up to 11 eV, the mean ε₂, smoothed, has peaks of 3.0 at 4.2 eV, 2.4 at 6.7 eV, 2.2 at 7.5 eV and 2.0 at 10.4 eV.", "The shift exceeds the gap that it corrects, so the strength of the absorption near the edge is uncertain. Where that absorption is strong, the index is uncertain too, even at long wavelengths. In a magnet one shift for all transitions is crude, and those within an ion's own shell, which colour many such crystals, are missing. If p, d or f levels of Te form a band edge, spin–orbit coupling mixes them, which can brighten a weak or forbidden transition, though not one that parity forbids, and can shrink the spread between polarisations.", "The remaining notes are on the crystal's structure and ground state.", "Without a U, the gap in r²SCAN of a compound with moments on an open d shell can be several times too narrow."]}, "run_times": {"this_property": ["HSE06 single point with band energies (22 atoms, 32 k-points, bands at 9 k-points, spin-polarised): 92 s on 16 vCPUs (AMD EPYC).", "r²SCAN single point with independent-particle optics, 2 runs (22 atoms, 180 k-points, spin-polarised): 83 s (1 k-point for the optics, 31 empty bands) and 34 min (61 empty bands) on 16 vCPUs.", "Together these used 9.9 vCPU-hours."]}}